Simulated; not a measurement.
{"formula": "Ge", "space_group": "Fd-3m", "property": "relaxed structure and ground state", "method": {"name": "revPBE+D3", "program": "dft", "in_general": "The crystal is relaxed with density functional theory in a plane-wave PAW code, using revPBE+D3, with spin. That is revPBE, a GGA functional, with the D3(BJ) correction for dispersion forces. DFT starts from a learned potential's guess (PET-MAD or PET-OMat) where that lies near the starting structure, and from the starting structure too where the guess goes far. A few collinear magnetic orders are tried wherever a moment survives, and the relaxation keeps the starting symmetry unless such an order lowers it. All this is at 0 K, for perfectly ordered crystals, without zero-point energy, spin–orbit coupling or a Hubbard U."}, "values": {"volume_Å3_per_atom": 22.9, "density_g_per_cm3": 5.27, "formation_energy_eV_per_atom": 0.0, "band_gap_eV": 0.0, "magnetic_order": "none"}, "structure": {"origin_choice": 2, "cell": {"a": 5.68}, "sites": [["Ge", "8a", 0.125, 0.125, 0.125]], "relaxed_in": "revPBE+D3", "starting_structure": "a measured one from the Crystallography Open Database", "before_relaxation": {"space_group": "Fd-3m", "origin_choice": 2, "cell": {"a": 5.658}, "sites": [["Ge", "8a", 0.125, 0.125, 0.125]]}}, "measured": ["Measured at 298 K: a = 5.658 Å (Hom et al., Journal of Applied Crystallography, 1975; COD 9011999). The relaxed volume is 1.2% larger."], "notes_on_the_results": {"notes": ["Relaxed Ge: space group Fd-3m, 2 atoms in the primitive cell, 22.90 Å³ per atom, 5.27 g/cm³", "Neighbours: Ge has 4 Ge at 2.46 Å [tetrahedron].", "Formation energy: 0.000 eV per atom, from Ge (space group Fd-3m).", "Magnetism: no moments survive from a start with parallel spins.", "Band gap (revPBE+D3): none, or under 0.05 eV, as the valence and conduction bands touch or nearly do. They are at most 0.01 eV apart, and the search goes no further. The density of states at the Fermi level, averaged over about 0.1 eV, is under 0.02 per eV per atom."]}, "run_times": {"this_calculation": ["revPBE+D3 single point (2 atoms, 6×6×6 k-mesh, spin-polarised): 1 s on 4 vCPUs (Intel Xeon).", "revPBE+D3 relaxation, 2 runs (2 atoms): 3 s (2,000 k-points, 4 steps) and 5 s (17×17×17 k-mesh, 3 steps) on 4 vCPUs (Intel Xeon).", "revPBE+D3 single point with band energies, 3 runs (2 atoms, 1,024 k-points): from 1 s (bands at 9 k-points) to 4 s (bands at 467 k-points) on 4 vCPUs (Intel Xeon), summing to 7 s.", "s-dftd3, D3 dispersion energies at several volumes (2 atoms): 1 s on 4 vCPUs (AMD EPYC).", "Together these used 68 vCPU-seconds."]}}